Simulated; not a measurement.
{"material": "amorphous Zr₉₅La₅ oxynitride with 20% N", "nominal_atomic_percent": {"La": 1.79, "N": 12.85, "O": 51.38, "Zr": 33.98}, "how_its_cells_were_made": "The learned potential PET-MAD-S 1.6 cooled 6 melts of about 99 atoms (starting temperature 4000 to 4400 K) at 88 to 290 K/ps, with its pressure corrected to DFT's, to 45% of their starting temperature, and then to 300 K in a few ps. VASP, in r²SCAN+rVV10 without spin, then relaxed each glass's atoms and volume at 0 K. Springs kept the hot anions from pairing. So fast a quench leaves more disorder than a real glass has, and the composition may really crystallise or unmix.", "cell": "Number 2 of 6. One cell's values scatter about the glass's.", "atoms_in_the_cell": {"La": 1, "N": 13, "O": 52, "Zr": 35}, "structure": {"method": "A learned potential's quench, last relaxed in r²SCAN+rVV10 by our DFT code.", "cubic_cell_side_angstrom": 10.718, "positions_angstrom": {"La": [[7.4, 7.45, 4.4]], "N": [[6.34, 3.67, 5.33], [3.97, 9.08, 5.72], [9.42, 9.1, 9.89], [4.19, 8.89, 8.54], [0.65, 4.72, 5.43], [3.71, 5.2, 0.26], [5.4, 10.31, 0.42], [0.74, 4.8, 0.03], [2.46, 4.02, 8.26], [3.13, 2.01, 5.38], [1.75, 10.01, 9.28], [9.33, 9.82, 3.36], [2.12, 7.08, 8.63]], "O": [[8.98, 6.97, 2.58], [6.35, 9.47, 3.5], [3.5, 5.42, 5.83], [9.48, 0.45, 8.14], [8.23, 0.91, 0.18], [8.82, 6.54, 10.47], [6.87, 4.09, 2.41], [4.93, 3.28, 7.48], [9.41, 4.58, 2.67], [0.09, 8.54, 7.54], [1.81, 7.52, 5.74], [7.41, 4.64, 7.59], [3.49, 2.01, 9.97], [9.75, 7.33, 5.31], [1.43, 10.15, 3.52], [0.18, 10.23, 1.17], [5.37, 6.46, 4.66], [0.21, 2.11, 10.49], [4.99, 5.61, 8.56], [1.51, 2.26, 2.29], [5.15, 2.96, 0.92], [0.71, 7.65, 0.59], [0.86, 7.64, 3.19], [7.33, 9.28, 5.94], [5.99, 0.91, 5.96], [8.8, 3.79, 0.35], [3.41, 6.15, 2.78], [3.61, 8.88, 3.09], [0.37, 1.87, 4.61], [6.2, 6.68, 2.04], [6.8, 1.63, 3.47], [6.5, 4.9, 10.59], [9.69, 3.25, 7.51], [3.85, 3.5, 3.15], [6.36, 7.05, 7.04], [8.44, 1.95, 5.59], [8.58, 5.14, 4.92], [2.75, 0.08, 1.01], [1.11, 1.75, 7.89], [8.78, 7.03, 7.94], [9.23, 2.1, 2.56], [7.06, 9.9, 8.35], [1.18, 4.78, 2.71], [4.24, 0.57, 7.87], [3.42, 8.0, 0.68], [7.54, 8.85, 1.27], [0.07, 5.49, 8.16], [6.08, 7.69, 10.07], [1.5, 10.31, 6.04], [9.59, 10.29, 5.8], [6.56, 2.5, 9.25], [4.17, 0.86, 3.13]], "Zr": [[0.01, 0.15, 9.78], [10.48, 5.91, 3.88], [10.33, 1.43, 6.52], [5.45, 8.78, 1.78], [2.28, 8.93, 7.53], [10.66, 3.5, 1.34], [8.01, 5.58, 1.3], [7.23, 2.6, 0.44], [0.25, 8.91, 4.96], [1.81, 3.34, 4.26], [5.07, 2.32, 4.43], [4.02, 7.14, 9.59], [3.46, 1.89, 1.54], [8.85, 9.23, 7.51], [3.09, 2.17, 7.44], [5.44, 9.69, 7.02], [0.57, 3.56, 9.0], [9.5, 8.59, 1.41], [7.66, 0.02, 4.47], [10.55, 0.67, 2.85], [7.07, 6.37, 9.02], [4.67, 3.8, 9.64], [10.65, 7.33, 9.3], [1.91, 5.65, 7.05], [5.48, 5.31, 6.44], [9.27, 5.2, 6.82], [1.98, 9.08, 1.7], [3.1, 10.56, 4.63], [4.93, 5.01, 1.96], [3.73, 10.57, 9.8], [3.53, 7.25, 4.52], [7.29, 9.99, 10.33], [6.9, 2.56, 7.12], [8.07, 3.33, 3.9], [1.98, 5.97, 1.16]]}}, "density": {"method": "The volume that VASP's r²SCAN+rVV10 gave after the learned potential's quench.", "known_error": "It was 4% from the measured density (root mean square) in 45 oxide glasses and dense films.", "g_per_cm3": 5.86}, "thermal_conductivity": {"method": "Calculated by the harmonic theory of Allen and Feldman, in r²SCAN+rVV10 without spin, by our plane-wave PAW DFT code. That relaxed the cell's atoms again at its volume, to 0.003 eV/Å, and found its force constants by perturbation theory, at 500 eV and Γ. They were interpolated to 4×4×4 wavevectors, with the long-ranged forces of the Born charges. A mode's diffusivity sums its couplings to the others by the heat flux, and we gave that sum's delta function a Gaussian's standard deviation of 1.1 meV, which is four spacings of the lower half of the modes. The modes have Bose–Einstein statistics, and the structure is frozen at every temperature. Anharmonicity, the long free paths of sound waves, any electrons' heat and a film's interfaces are left out.", "known_error": "It usually reads low, and it failed its check on films. For about 55 bulk oxide glasses at room temperature, it gave a median 0.8 of the measured value, and 0.65 to 1.1 for eight in ten. About a quarter of those were measured as diffusivities, which we multiplied by our own heat capacities. For 19 oxide and nitride films the median was 0.8 too, but that range was 0.5 to 1.6, and it predicted the changes between one laboratory's films no better than assuming none. In–Zn and In–Ga–Zn oxides read 0.45 to 0.75, and no oxide of Hf or Zr could be checked. Other temperatures are nearly unchecked, and the cold values can be much lower still, as Si₃N₄'s was at 100 K.", "at_300_k_w_per_m_k": 1.1, "along_x_y_and_z_at_300_k_w_per_m_k": [1.08, 1.07, 1.15], "by_temperature_w_per_m_k": {"100 K": 0.526, "150 K": 0.752, "200 K": 0.911, "250 K": 1.02, "300 K": 1.1, "400 K": 1.19, "500 K": 1.24, "600 K": 1.27}}, "dielectric_response": {"method": "Perturbation theory in r²SCAN+rVV10 by our DFT code, on a shifted 2×2×2 mesh, with the ions' part from the harmonic modes at Γ. One soft mode can dominate that part in a cell.", "known_error": "These weren't themselves checked against measurements. In 356 oxide cells both constants were a median 2% above those of a method in VASP, whose static constant erred by about 25% against measured oxides. That one was 1.6 to 1.8 times too high for five of nine films with much La or Zr, and only 0.4 to 0.6 of the four highest measured constants, those of Nb₂O₅, SrTa₂O₆, LaLuO₃ and a bismuth borate.", "electronic_dielectric_constant": 5.73, "static_dielectric_constant": 29.2, "mean_born_charges_e": {"La": 4.49, "N": -3.36, "O": -2.72, "Zr": 5.17}}, "notes_on_the_results": {"remarks": ["3 of the 6 melts showed Bragg peaks at first, and ended amorphous only when cooled again, faster."]}, "run_times": ["r²SCAN+rVV10 relaxation, perturbation theory with a field and Allen–Feldman sums in our DFT code (101 atoms): 586 s on 16 vCPUs (AMD EPYC)."]}